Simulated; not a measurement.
{"formula": "SrPdIn2", "space_group": "Cmcm", "property": "shifts of the vibrations at Γ with pressure", "method": {"name": "harmonic modes at Γ, from force constants by perturbation theory in r²SCAN, in cells with 2% less and more volume, with the shape and atoms relaxed", "program": "The DFT code, with our own scripts for the modes and their slopes", "known_error": "In our only test on a metal, Sb, the slope was nearly twice the measured one, while in 14 insulators without moments, half of 62 measured slopes, all under 10 cm⁻¹ per GPa, were met within 0.4."}, "notes": ["A Grüneisen parameter is −d ln ν/d ln V, and a slope is that times the frequency over the bulk modulus, both at zero pressure and 0 K.", "In our tests, two codes' Grüneisen parameters differed by up to 0.15 for lines above 170 cm⁻¹, and mostly by up to 0.4 for those from 90 to 150, and none under 90 was compared. For a line near 90 cm⁻¹ that pressure softens fast, they were −5.9 and −4.4.", "In our tests on 20 non-magnetic metals in r²SCAN, 1.5 times the k-points along each axis changed the highest line's Grüneisen parameter by 3% or less in 18, and by 10 and 14% in the other two.", "The k-points can move a metal's low modes far: in our tests a denser mesh raised one by half in one metal, and made a large imaginary one real in another."], "caution": "Some of these results are doubtful; see the notes after them.", "values": {"highest_mode_slope_cm-1_per_GPa": 5.4, "highest_mode_gruneisen_parameter": 1.7, "least_gruneisen_parameter_of_modes_from_50_cm-1": 0.6, "modes": [{"frequency_cm-1": 69, "symmetry": "B1u", "allowed_in": "infrared", "gruneisen_parameter": 1.5, "slope_cm-1_per_GPa": 2.2, "kinetic_energy_and_motion": "In 79%"}, {"frequency_cm-1": 72, "symmetry": "Ag", "allowed_in": "Raman", "gruneisen_parameter": 1.1, "slope_cm-1_per_GPa": 1.7, "kinetic_energy_and_motion": "Sr 35%, Pd 34%, In 31%"}, {"frequency_cm-1": 76, "symmetry": "B1g", "allowed_in": "Raman", "gruneisen_parameter": 0.9, "slope_cm-1_per_GPa": 1.4, "kinetic_energy_and_motion": "Pd 60%, In 40%"}, {"frequency_cm-1": 83, "symmetry": "B3g", "allowed_in": "Raman", "gruneisen_parameter": 1.2, "slope_cm-1_per_GPa": 2.0, "kinetic_energy_and_motion": "In 64%, Pd 19%, Sr 17%"}, {"frequency_cm-1": 86, "symmetry": "B3g", "allowed_in": "Raman", "gruneisen_parameter": 2.0, "slope_cm-1_per_GPa": 3.6, "kinetic_energy_and_motion": "In 77%"}, {"frequency_cm-1": 89, "symmetry": "Au", "allowed_in": "neither Raman nor infrared", "gruneisen_parameter": 1.2, "slope_cm-1_per_GPa": 2.3, "kinetic_energy_and_motion": "In 100%"}, {"frequency_cm-1": 92, "symmetry": "B1g", "allowed_in": "Raman", "gruneisen_parameter": 2.5, "slope_cm-1_per_GPa": 4.8, "kinetic_energy_and_motion": "Sr 95%"}, {"frequency_cm-1": 97, "symmetry": "B1u", "allowed_in": "infrared", "gruneisen_parameter": 1.8, "slope_cm-1_per_GPa": 3.6, "kinetic_energy_and_motion": "Sr 60%, In 26%"}, {"frequency_cm-1": 99, "symmetry": "Ag", "allowed_in": "Raman", "gruneisen_parameter": 1.1, "slope_cm-1_per_GPa": 2.3, "kinetic_energy_and_motion": "In 49%, Pd 49%"}, {"frequency_cm-1": 105, "symmetry": "B3u", "allowed_in": "infrared", "gruneisen_parameter": 2.5, "slope_cm-1_per_GPa": 5.4, "kinetic_energy_and_motion": "Sr 72%, Pd 24%"}, {"frequency_cm-1": 106, "symmetry": "B2u", "allowed_in": "infrared", "gruneisen_parameter": 1.8, "slope_cm-1_per_GPa": 4.0, "kinetic_energy_and_motion": "Pd 53%, In 41%"}, {"frequency_cm-1": 114, "symmetry": "B2g", "allowed_in": "Raman", "gruneisen_parameter": 0.6, "slope_cm-1_per_GPa": 1.4, "kinetic_energy_and_motion": "In 100%"}, {"frequency_cm-1": 122, "symmetry": "B3g", "allowed_in": "Raman", "gruneisen_parameter": 1.6, "slope_cm-1_per_GPa": 4.0, "kinetic_energy_and_motion": "Sr 73%, In 27%"}, {"frequency_cm-1": 125, "symmetry": "B2u", "allowed_in": "infrared", "gruneisen_parameter": 1.8, "slope_cm-1_per_GPa": 4.7, "kinetic_energy_and_motion": "In 62%, Sr 28%"}, {"frequency_cm-1": 129, "symmetry": "Ag", "allowed_in": "Raman", "gruneisen_parameter": 1.9, "slope_cm-1_per_GPa": 5.2, "kinetic_energy_and_motion": "In 71%, Sr 29%"}, {"frequency_cm-1": 133, "symmetry": "B3u", "allowed_in": "infrared", "gruneisen_parameter": 1.2, "slope_cm-1_per_GPa": 3.3, "kinetic_energy_and_motion": "Pd 51%, In 42%"}, {"frequency_cm-1": 141, "symmetry": "B3g", "allowed_in": "Raman", "gruneisen_parameter": 1.1, "slope_cm-1_per_GPa": 3.3, "kinetic_energy_and_motion": "Pd 67%, In 32%"}, {"frequency_cm-1": 141, "symmetry": "B2u", "allowed_in": "infrared", "gruneisen_parameter": 2.0, "slope_cm-1_per_GPa": 5.8, "kinetic_energy_and_motion": "Sr 46%, In 43%"}, {"frequency_cm-1": 144, "symmetry": "B1g", "allowed_in": "Raman", "gruneisen_parameter": 1.0, "slope_cm-1_per_GPa": 3.1, "kinetic_energy_and_motion": "In 56%, Pd 39%"}, {"frequency_cm-1": 145, "symmetry": "B1u", "allowed_in": "infrared", "gruneisen_parameter": 1.2, "slope_cm-1_per_GPa": 3.5, "kinetic_energy_and_motion": "Pd 54%, In 41%"}, {"frequency_cm-1": 153, "symmetry": "Ag", "allowed_in": "Raman", "gruneisen_parameter": 1.7, "slope_cm-1_per_GPa": 5.4, "kinetic_energy_and_motion": "In 49%, Sr 34%, Pd 18%"}], "bulk_modulus_GPa": 48, "percent_change_of_axes_for_1_percent_of_volume": {"a": 0.02, "b": 0.67, "c": 0.31}}, "structure": {"cell": {"a": 4.53, "b": 11.004, "c": 7.934}, "sites": [["Sr", "4c", 0, 0.0592, 0.25], ["Pd", "4c", 0, 0.78, 0.25], ["In", "8f", 0, 0.3461, 0.0548]], "relaxed_in": "r²SCAN", "starting_structure": "a calculated one from the Materials Project"}, "ground_state": {"method": "r²SCAN", "program": "dft", "energy_above_hull_meV_per_atom": 0, "magnetic_order": "none"}, "notes_on_the_results": {"notes": ["If it's really a metal, free electrons largely hide the infrared lines.", "A separate calculation of its harmonic spectrum, by frozen waves, found no imaginary mode at its own wavevectors."]}, "run_times": {"this_property": ["r²SCAN relaxation in a fixed cell, 8 runs (8 atoms, 480 k-points): from 12 s (2 steps) to 19 s (4 steps) on 16 vCPUs (AMD EPYC), summing to 1.9 min.", "r²SCAN DFPT Γ-point phonons with their ground state, 3 runs (8 atoms, 480 k-points): 7.7 to 10 min each on 16 vCPUs (AMD EPYC), summing to 26 min.", "Together these used 7.4 vCPU-hours."]}}